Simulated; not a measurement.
{"formula": "VMn2Fe", "space_group": "F-43m", "property": "plasma frequency and Fermi velocity", "method": {"name": "r²SCAN", "program": "The DFT code and BoltzTraP2 26.3.1", "known_error": "In our tests on 28 metals, its plasma frequencies missed the measured ones by 13% in the median and were mostly too high, most of all in the magnets Fe and FeSn, at 1.7 and 2.6 times the measured."}, "notes": ["BoltzTraP2 interpolated the bands from 120 irreducible k-points. The sums over the Fermi surface are at 300 K, without spin–orbit coupling. The plasma frequency is Drude's, unscreened. All electrons are taken to have one mean free path λ, which isn't calculated. Correlations that make electrons heavier are left out.", "These are the figures of the magnetic order that is given, and can change much with that order.", "The remaining notes are on the crystal's structure and ground state.", "r²SCAN puts the magnetic metals Cr, Fe and Co too low in energy beside many of their compounds, so one that has been made can seem unstable, most of all where that element is among its competing phases.", "r²SCAN can give a metal moments that are too large, or that the real one lacks, and can choose the wrong order.", "r²SCAN's large moments on Mn made several metals' volumes over 5% too large in our tests."], "values": {"plasma_frequency_eV": 5.09, "rms_fermi_velocity_1e5_m_per_s": 3.74, "resistivity_times_mean_free_path_1e-16_ohm_m2": 8.1, "spin_polarisation_of_current_percent": 40}, "structure": {"cell": {"a": 6.035}, "sites": [["V", "4a", 0, 0, 0], ["Mn", "4b", 0.5, 0.5, 0.5], ["Mn", "4c", 0.25, 0.25, 0.25], ["Fe", "4d", 0.75, 0.75, 0.75]], "relaxed_in": "r²SCAN", "starting_structure": "a calculated one from the Open Quantum Materials Database"}, "ground_state": {"method": "r²SCAN", "program": "dft", "energy_above_hull_meV_per_atom": 121, "magnetic_order": "ferrimagnetic"}, "notes_on_the_results": {"notes": ["The mean plasma frequency is 4.26 eV for the majority spin and 2.78 eV for the minority spin, which add in squares. In these sums the two spins have 0.26 and 0.71 states per eV and atom, with root-mean-square velocities of 6.00 and 2.40 × 10⁵ m/s. With one relaxation time, the current's spin polarisation is 40%, in favour of the majority spin."]}, "run_times": {"this_property": ["r²SCAN single point with band energies, 3 runs (4 atoms, 16×16×16 k-mesh, spin-polarised): from 22 s (bands at 120 k-points) to 35 s (bands at 320 k-points) on 4 vCPUs (AMD EPYC), summing to 80 s.", "BoltzTraP2, band interpolation and Boltzmann transport, 2 runs (4 atoms, 8 bands): 12 s (120 irreducible k-points) and 13 s (56 irreducible k-points) on 4 vCPUs (AMD EPYC).", "Together these used 7.0 vCPU-minutes."]}}